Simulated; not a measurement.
{"formula": "WCoPt6", "space_group": "C2/m", "property": "orbital make-up of the electronic states", "method": {"name": "r²SCAN, with Löwdin's projections of the states", "program": "our DFT code", "known_error": "In our tests on 61 crystals, our DFT code and VASP agreed within 0.05 eV on a centre and 1 point on a share nine times in ten, but another choice of orbitals often changes a share by 10 to 60% of itself, and typically moves a centre by 0.1 eV, or by 0.3 for an early metal's d and 0.7 for a metal's p."}, "notes": ["Our DFT code projects the states on free atoms' orbitals, made orthogonal by Löwdin's method, and our own script averages over energy, so counts and shares are approximate.", "A shell's centre is the mean energy of the middle 80% of its filled states, over all its element's atoms, and its marks are the means around their 10% and 90% points. Its count includes its share of the bonds, so a formally empty shell has one too.", "Energies are from the Fermi level, and states are counted down to −12 eV, or −17 for W 5d. A shell may have gaps between its marks, so its centre is a mean and needn't be a level. Weight in a distant band can pull a mark far out, and the centre too.", "Densities of states are of both spins, and are converged to about 5%, except beside narrow peaks and in dips. Those at the Fermi level are averaged over about 0.1 eV, so beside a steep edge they take in its tail.", "The rest of the states lies in shells that aren't named, such as most elements' outer s, or in no orbital, as between the atoms. Most metals' empty p shells aren't projected on, so their neighbours' counts and shares take in part of that weight.", "These states are calculated without spin–orbit coupling, which would split Pt 5d and W 5d.", "The remaining notes are on the crystal's structure and ground state.", "r²SCAN puts the magnetic metals Cr, Fe and Co too low in energy beside many of their compounds, so one that has been made can seem unstable, most of all where that element is among its competing phases.", "r²SCAN can give a metal moments that are too large, or that the real one lacks, and can choose the wrong order."], "structure": {"cell": {"a": 8.827, "b": 3.877, "c": 7.747, "beta": 116.08}, "sites": [["W", "2a", 0, 0, 0], ["Co", "2c", 0, 0, 0.5], ["Pt", "4i", 0.2498, 0, 0.3762], ["Pt", "4i", 0.25, 0, 0.8748], ["Pt", "4i", 0.4983, 0, 0.7526]], "relaxed_in": "r²SCAN", "starting_structure": "a calculated one from the Alexandria database"}, "values": {"filled_shells": {"W 5d": {"electrons_per_atom": 4.8, "centre_eV": -3.74, "lower_mark_eV": -6.8, "upper_mark_eV": -0.8}, "Co 3d": {"electrons_per_atom": 7.6, "centre_eV": -2.7, "lower_mark_eV": -5.0, "upper_mark_eV": -0.7}, "Pt 5d": {"electrons_per_atom": 8.9, "centre_eV": -3.72, "lower_mark_eV": -6.4, "upper_mark_eV": -0.9}}, "states_at_the_fermi_level_per_eV_per_atom": 0.62, "mean_states_per_eV_per_atom_in_ranges_from_the_fermi_level": {"−1.5 to 0 eV": 1.05, "−0.3 to 0 eV": 0.77, "0 to 0.3 eV": 0.55, "0 to 1.5 eV": 0.7}, "shares_at_the_fermi_level_percent": {"Pt 5d": 60, "W 5d": 14, "Co 3d": 12, "the rest": 14}, "states_at_the_fermi_level_per_eV_per_atom_of_its_element": {"W 5d": 0.71, "Co 3d": 0.58, "Pt 5d": 0.5}}, "ground_state": {"method": "r²SCAN", "program": "our DFT code", "energy_above_hull_meV_per_atom": 15, "magnetic_order": "ferromagnetic"}, "notes_on_the_results": {"notes": ["Within 1.5 eV of the Fermi level the density of states, per eV and atom and averaged over about 0.1 eV, is highest (1.41) at −0.70 eV. Within 1.5 eV of the Fermi level it is lowest (0.43) at +0.70 eV."]}, "run_times": {"this_property": ["Our DFT code, r²SCAN single point with density of states (8 atoms, 11×11×11 k-mesh, 19×19×19 k-mesh for the density of states, spin-polarised): 4.0 min on 16 vCPUs (AMD EPYC)."]}}